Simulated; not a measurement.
{"formula": "Cr3B7O13I", "space_group": "F-43c", "property": "Bader charges", "method": {"name": "r²SCAN+U (U = 1 eV on Cr), with Bader's analysis of the density", "program": "our DFT code", "known_error": "In our tests on over 100 crystals, our DFT code's and VASP's mean charges of an element differed by 0.01 e in the median, and by about 0.3 e at most, in perchlorates, where our DFT code's match a calculation with all the electrons."}, "notes": ["Sites are numbered by element in the order of the structure's list, and are given only where an element's atoms differ by 0.05 e or more.", "A Bader charge is not an oxidation state: in a salt it's usually smaller, and in an alloy it also counts how the atoms share the space.", "Our own script averages the atoms' charges, and gives any maximum of the density on a bond between two like atoms of a non-metal or metalloid to those atoms.", "The values leave out spin–orbit coupling.", "The remaining notes are on the crystal's structure and ground state.", "In our tests on oxides, the gap in r²SCAN with a U missed measured ones by 0.5 eV on average, and was about as often too wide as too narrow.", "r²SCAN+U can choose the wrong magnetic order, or give one to a crystal that really has none."], "caution": "The crystal's structure or ground state is in some doubt; see the notes after the results.", "structure": {"cell": {"a": 12.191}, "sites": [["Cr", "24c", 0, 0.25, 0.25], ["B", "24d", 0.25, 0, 0], ["B", "32e", 0.0798, 0.0798, 0.0798], ["O", "8a", 0, 0, 0], ["O", "96h", 0.0193, 0.0958, 0.6795], ["I", "8b", 0.25, 0.25, 0.25]], "relaxed_in": "r²SCAN+U (U = 1 eV on Cr)", "starting_structure": "a measured one from the Crystallography Open Database"}, "values": {"mean_charges_e": {"Cr": 1.48, "B": 2.43, "O": -1.6, "I": -0.68}, "charges_of_unlike_sites_e": {"O1": -1.55, "O2": -1.6}, "mean_basin_volumes_Å3": {"Cr": 11.1, "B": 1.2, "O": 11.5, "I": 35.5}}, "ground_state": {"method": "r²SCAN+U", "program": "our DFT code", "energy_above_hull_meV_per_atom": 0, "magnetic_order": "antiferromagnetic"}, "notes_on_the_results": {"notes": ["The remaining notes are on the crystal's structure and ground state.", "The lowest calculated mixture of competing phases rests on the fitted energy of Cr, with which that metal's compounds are usually off by 0.1 eV for each of its atoms, and seldom by over 0.3. Alloys and other metal-rich compounds of Cr are left out in r²SCAN+U, and one of them might lower the mixture."]}, "run_times": {"this_property": ["Our DFT code, r²SCAN+U single point with Bader charges (48 atoms, 5×5×5 k-mesh, spin-polarised): 78 s on 16 vCPUs (AMD EPYC)."]}}